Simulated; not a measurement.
{"formula": "SrZrN2", "space_group": "R-3m", "property": "lattice thermal conductivity", "of": {"temperature_K": 300}, "method": {"name": "harmonic phonons by finite displacements in r²SCAN", "program": "Our DFT code for the forces and phonopy 4.13 for the interpolation, with our own scripts for the force constants and sums", "known_error": "In our tests of r²SCAN, 11 of 136 crystals with a measured structure had an imaginary mode, and in 7 crystals whose lowest mode was at 20i to 73i cm⁻¹, VASP's lay within 9 cm⁻¹ of it."}, "notes": ["Wavevectors q are in the reciprocal axes of the conventional cell."], "structure": {"cell": {"a": 3.373, "c": 17.751}, "sites": [["Sr", "3a", 0, 0, 0], ["Zr", "3b", 0, 0, 0.5], ["N", "6c", 0, 0, 0.2335]], "relaxed_in": "r²SCAN", "starting_structure": "a calculated one from the Materials Project"}, "values": {"conductivity_W_per_m_K": null}, "ground_state": {"method": "r²SCAN", "program": "our DFT code", "energy_above_hull_meV_per_atom": 0, "magnetic_order": "none"}, "notes_on_the_results": {"notes": ["No conductivity was calculated, since the Boltzmann equation needs every phonon to be real.", "There are imaginary modes at 1 of the 8 wavevectors that were calculated. The lowest calculated mode is 27i cm⁻¹ at q = (0, 1/2, 1). It has 76% of its kinetic energy on Zr, 13% on Sr and 11% on N, and moves the atoms mostly perpendicular to c. Zr moves furthest. So the crystal would distort at 0 K, unless zero-point motion prevents it. Heat can make such a structure stable, which harmonic phonons can't show.", "The remaining notes are on the crystal's structure and ground state.", "At its size, the gap in r²SCAN is typically 20 to 40% too narrow, by our tests, and can be under half the real one."]}, "run_times": {"this_property": ["Our DFT code, r²SCAN single point, 7 runs (4 atoms, 864 k-points): 9 to 22 s each on 4 vCPUs (AMD EPYC), summing to 2.2 min.", "Our DFT code, r²SCAN single point, 27 runs: from 9 s (8 atoms, 432 k-points) to 25 s (16 atoms, 216 k-points) on 16 vCPUs (AMD EPYC), summing to 7.2 min.", "Our DFT code, r²SCAN DFPT permittivity and Born charges with their ground state (4 atoms, 400 k-points, 1,350-point k-mesh for the density and further k-points of its own for the field's response): 35 s on 4 vCPUs (AMD EPYC).", "phonopy, phonon spectrum and thermal properties from given force constants (4 atoms): 2 s on 4 vCPUs (Intel Xeon).", "phonopy, phonon density of states from given force constants (4 atoms): 2 s on 4 vCPUs (Intel Xeon).", "Together these used 2.1 vCPU-hours."]}}